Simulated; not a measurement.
{"formula": "MgAl2S4", "space_group": "Fd-3m", "property": "Bader charges", "method": {"name": "r²SCAN, with Bader's analysis of the density", "program": "our DFT code", "known_error": "In our tests on over 100 crystals, our DFT code's and VASP's mean charges of an element differed by 0.01 e in the median, and by about 0.3 e at most, in perchlorates, where our DFT code's match a calculation with all the electrons."}, "notes": ["A Bader charge is not an oxidation state: in a salt it's usually smaller, and in an alloy it also counts how the atoms share the space.", "Our own script averages the atoms' charges, and gives any maximum of the density on a bond between two like atoms of a non-metal or metalloid to those atoms.", "The remaining notes are on the crystal's structure and ground state.", "The gap in r²SCAN is typically 20 to 30% too narrow, by our tests."], "values": {"mean_charges_e": {"Mg": 1.68, "Al": 2.37, "S": -1.6}, "mean_basin_volumes_Å3": {"Mg": 6.3, "Al": 4.7, "S": 29.1}}, "structure": {"origin_choice": 2, "cell": {"a": 10.183}, "sites": [["Mg", "8a", 0.125, 0.125, 0.125], ["Al", "16d", 0.5, 0.5, 0.5], ["S", "32e", 0.2619, 0.2619, 0.2619]], "relaxed_in": "r²SCAN", "starting_structure": "a calculated one from the Alexandria database"}, "ground_state": {"method": "r²SCAN", "program": "our DFT code", "energy_above_hull_meV_per_atom": 19, "magnetic_order": "none"}, "notes_on_the_results": {"notes": ["The remaining notes are on the crystal's structure and ground state.", "The crystal lies 19 meV per atom above another structure of this formula, a measured one (COD 1536643) in space group Pnma."]}, "run_times": {"this_property": ["Our DFT code, r²SCAN single point with Bader charges (14 atoms, 5×5×5 k-mesh): 22 s on 4 vCPUs (AMD EPYC)."]}}